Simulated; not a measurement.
{"formula": "Er4Co3Ga16", "space_group": "P4/mmm", "property": "plasma frequency and Fermi velocity", "method": {"name": "r²SCAN", "program": "Our DFT code and BoltzTraP2 26.3.1", "known_error": "In our tests on 28 metals, its plasma frequencies missed the measured ones by 13% in the median and were mostly too high, most of all in the magnets Fe and FeSn, at 1.7 and 2.6 times the measured."}, "notes": ["BoltzTraP2 interpolated the bands from 369 irreducible k-points. The sums over the Fermi surface are at 300 K, without spin–orbit coupling. The plasma frequency is Drude's, unscreened. All electrons are taken to have one mean free path λ, which isn't calculated. Correlations that make electrons heavier are left out.", "The remaining notes are on the crystal's structure and ground state.", "Er is calculated as trivalent, with its 4f electrons held in the core, so their moment and levels are left out. Its PAW file is pslibrary's, regenerated with an added f projector that was set by agreement with VASP."], "values": {"plasma_frequency_eV": 2.73, "rms_fermi_velocity_1e5_m_per_s": 5.64, "resistivity_times_mean_free_path_1e-16_ohm_m2": 39.4, "lowest_plasma_frequency_eV": 1.55, "highest_plasma_frequency_eV": 3.16, "resistivity_times_mean_free_path_along_best_axis_1e-16_ohm_m2": 30.4, "resistivity_times_mean_free_path_along_worst_axis_1e-16_ohm_m2": 96.8}, "structure": {"cell": {"a": 5.942, "c": 10.934}, "sites": [["Er", "4i", 0, 0.5, 0.195], ["Co", "1a", 0, 0, 0], ["Co", "2e", 0, 0.5, 0.5], ["Ga", "2g", 0, 0, 0.2189], ["Ga", "2h", 0.5, 0.5, 0.1939], ["Ga", "4j", 0.2808, 0.2808, 0], ["Ga", "8r", 0.2496, 0.2496, 0.3843]], "relaxed_in": "r²SCAN", "starting_structure": "a calculated one from the Materials Project"}, "ground_state": {"method": "r²SCAN", "program": "our DFT code", "energy_above_hull_meV_per_atom": 0, "magnetic_order_without_4f_moments": "none"}, "notes_on_the_results": {"notes": ["The plasma frequency is 3.16 eV in the ab plane and 1.55 along c, with a root mean square of 2.73. On their own k-mesh, these sums have 0.15 states per eV and atom at the Fermi level.", "The resistivity times λ is 30.4 × 10⁻¹⁶ Ω m² in the ab plane and 96.8 along c, with a harmonic mean of 39.4."]}, "run_times": {"this_property": ["Our DFT code, r²SCAN single point with band energies, 7 runs (23 atoms, 128 k-points): from 19 s (bands at 30 k-points) to 81 s (bands at 320 k-points) on 16 vCPUs (AMD EPYC), summing to 6.0 min.", "BoltzTraP2, band interpolation and Boltzmann transport, 4 runs (23 atoms, 9 bands): from 4 s (30 irreducible k-points) to 5 s (147 irreducible k-points) on 4 vCPUs (AMD EPYC), summing to 17 s.", "Together these used 97 vCPU-minutes."]}}